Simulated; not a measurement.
{"series": "The ions of Ti(NMe2)X3, in the gas", "what_changes": "the ligand X", "about": "These values are gathered from the members' own records, and the series may have further members that aren't given here. A pair of members is compared in the methods that have both. The methods disagree on it if two put it in opposite orders, each by more than any stated margin, and it's otherwise too close to tell if one is within that margin. Signs are counted likewise. A percentage is null where the mean size is within the margin. Agreement between methods doesn't show that they're right.", "quantities": [{"quantity": "the vertical ionisation energy, in eV", "methods_and_checks": ["Single points in PySCF, in a triple-zeta basis with diffuse functions (quadruple zeta for CCSD(T)), on ωB97X-D3(BJ) structures, with a shared spin–orbit shift and, unless the value is vertical, zero-point energy. A member may never have been made. The check that follows covers only the members that are marked as within it. On 24 measured vertical ionisation energies of transition metals' compounds (d⁰ and d¹⁰ halides and oxides, metallocenes and two carbonyls), ωB97M-V is off by a mean of 0.22 eV (2.3%), which passes the limit of 5% that was set beforehand, as do its trends."], "members": [{"member": "TiF3(NMe2) (X = F)", "ωB97M-V": 9.44, "PBE0-D3(BJ)": 9.33, "r²SCAN-D4": 9.18, "B2GP-PLYP-D3(BJ)": 9.53, "CCSD(T)": 9.62}, {"member": "TiCl3(NMe2) (X = Cl)", "ωB97M-V": 9.4, "PBE0-D3(BJ)": 9.21, "r²SCAN-D4": 9.06, "B2GP-PLYP-D3(BJ)": 9.44, "CCSD(T)": 9.55}, {"member": "Ti(NH2)3(NMe2) (X = NH2, amido)", "ωB97M-V": 8.14, "PBE0-D3(BJ)": 7.97, "r²SCAN-D4": 7.78, "B2GP-PLYP-D3(BJ)": 8.16, "CCSD(T)": 8.26}, {"member": "Ti(NMe2)(OH)3 (X = OH, hydroxo)", "ωB97M-V": 8.38, "PBE0-D3(BJ)": 8.24, "r²SCAN-D4": 8.11, "B2GP-PLYP-D3(BJ)": 8.4, "CCSD(T)": 8.51}], "agreement": {"margin": 0.05, "all methods": {"on_each_member's_sign": {"agree": 4, "disagree": 0}, "on_each_pair's_order": {"agree": 5, "disagree": 0, "too_close_to_tell": 1}}, "PBE0-D3(BJ) against ωB97M-V": {"on_each_member's_sign": {"agree": 4, "disagree": 0}, "on_each_pair's_order": {"agree": 5, "disagree": 0, "too_close_to_tell": 1}, "mean_difference": -0.153, "mean_absolute_difference_as_percent_of_the_mean_size": 1.7, "mean_absolute_difference_in_changes_between_members_as_percent_of_their_mean_size": 5.5}, "r²SCAN-D4 against ωB97M-V": {"on_each_member's_sign": {"agree": 4, "disagree": 0}, "on_each_pair's_order": {"agree": 5, "disagree": 0, "too_close_to_tell": 1}, "mean_difference": -0.308, "mean_absolute_difference_as_percent_of_the_mean_size": 3.5, "mean_absolute_difference_in_changes_between_members_as_percent_of_their_mean_size": 7.5}, "B2GP-PLYP-D3(BJ) against ωB97M-V": {"on_each_member's_sign": {"agree": 4, "disagree": 0}, "on_each_pair's_order": {"agree": 5, "disagree": 0, "too_close_to_tell": 1}, "mean_difference": 0.0425, "mean_absolute_difference_as_percent_of_the_mean_size": 0.5, "mean_absolute_difference_in_changes_between_members_as_percent_of_their_mean_size": 4.7}, "CCSD(T) against ωB97M-V": {"on_each_member's_sign": {"agree": 4, "disagree": 0}, "on_each_pair's_order": {"agree": 5, "disagree": 0, "too_close_to_tell": 1}, "mean_difference": 0.145, "mean_absolute_difference_as_percent_of_the_mean_size": 1.6, "mean_absolute_difference_in_changes_between_members_as_percent_of_their_mean_size": 4.1}}}, {"quantity": "the adiabatic ionisation energy, in eV", "methods_and_checks": ["Single points in PySCF, in a triple-zeta basis with diffuse functions (quadruple zeta for CCSD(T)), on ωB97X-D3(BJ) structures, with a shared spin–orbit shift and, unless the value is vertical, zero-point energy. A member may never have been made. Each ion has the lowest form that any start reached. Other isomers weren't searched for, and may lie lower. The check that follows covers only the members that are marked as within it. On 23 measured adiabatic ionisation energies of transition metals' compounds (small oxides, carbonyls, Cp compounds and three monofluorides), ωB97M-V is off by a mean of 0.22 eV (2.9%), which passes the limit of 5% that was set beforehand, as do its trends."], "members": [{"member": "TiF3(NMe2) (X = F)", "ωB97M-V": 8.79, "PBE0-D3(BJ)": 8.68, "r²SCAN-D4": 8.59, "B2GP-PLYP-D3(BJ)": 8.88, "CCSD(T)": 8.97}, {"member": "TiCl3(NMe2) (X = Cl)", "note": "In ωB97M-V the form found of TiCl3(NMe2)⁺ lies 0.09 eV above TiCl3 and NMe2⁺ (rearranged), so it's at best metastable, and a loose complex of those would be lower.", "ωB97M-V": 8.74, "PBE0-D3(BJ)": 8.59, "r²SCAN-D4": 8.49, "B2GP-PLYP-D3(BJ)": 8.77, "CCSD(T)": 8.88}, {"member": "Ti(NH2)3(NMe2) (X = NH2, amido)", "ωB97M-V": 7.16, "PBE0-D3(BJ)": 7.01, "r²SCAN-D4": 6.91, "B2GP-PLYP-D3(BJ)": 7.17, "CCSD(T)": 7.29}, {"member": "Ti(NMe2)(OH)3 (X = OH, hydroxo)", "ωB97M-V": 7.49, "PBE0-D3(BJ)": 7.39, "r²SCAN-D4": 7.32, "B2GP-PLYP-D3(BJ)": 7.51, "CCSD(T)": 7.61}], "agreement": {"margin": 0.05, "all methods": {"on_each_member's_sign": {"agree": 4, "disagree": 0}, "on_each_pair's_order": {"agree": 5, "disagree": 0, "too_close_to_tell": 1}}, "PBE0-D3(BJ) against ωB97M-V": {"on_each_member's_sign": {"agree": 4, "disagree": 0}, "on_each_pair's_order": {"agree": 5, "disagree": 0, "too_close_to_tell": 1}, "mean_difference": -0.128, "mean_absolute_difference_as_percent_of_the_mean_size": 1.6, "mean_absolute_difference_in_changes_between_members_as_percent_of_their_mean_size": 3.1}, "r²SCAN-D4 against ωB97M-V": {"on_each_member's_sign": {"agree": 4, "disagree": 0}, "on_each_pair's_order": {"agree": 5, "disagree": 0, "too_close_to_tell": 1}, "mean_difference": -0.217, "mean_absolute_difference_as_percent_of_the_mean_size": 2.7, "mean_absolute_difference_in_changes_between_members_as_percent_of_their_mean_size": 4.7}, "B2GP-PLYP-D3(BJ) against ωB97M-V": {"on_each_member's_sign": {"agree": 4, "disagree": 0}, "on_each_pair's_order": {"agree": 5, "disagree": 0, "too_close_to_tell": 1}, "mean_difference": 0.0375, "mean_absolute_difference_as_percent_of_the_mean_size": 0.5, "mean_absolute_difference_in_changes_between_members_as_percent_of_their_mean_size": 4.1}, "CCSD(T) against ωB97M-V": {"on_each_member's_sign": {"agree": 4, "disagree": 0}, "on_each_pair's_order": {"agree": 5, "disagree": 0, "too_close_to_tell": 1}, "mean_difference": 0.143, "mean_absolute_difference_as_percent_of_the_mean_size": 1.8, "mean_absolute_difference_in_changes_between_members_as_percent_of_their_mean_size": 3.1}}}, {"quantity": "the adiabatic electron affinity, in eV", "methods_and_checks": ["Single points in PySCF, in a triple-zeta basis with diffuse functions (quadruple zeta for CCSD(T)), on ωB97X-D3(BJ) structures, with a shared spin–orbit shift and, unless the value is vertical, zero-point energy. A member may never have been made. Each ion has the lowest form that any start reached. Other isomers weren't searched for, and may lie lower. The check that follows covers only the members that are marked as within it. On 36 measured adiabatic electron affinities of transition metals' compounds (mostly oxides and carbonyls, with only two halides), ωB97M-V is off by a mean of 0.20 eV (9.8%), which passes the limit of 12% that was set beforehand, as do its trends."], "members": [{"member": "TiF3(NMe2) (X = F)", "ωB97M-V": 1.24, "PBE0-D3(BJ)": 1.05, "r²SCAN-D4": 0.67, "B2GP-PLYP-D3(BJ)": 1.01, "CCSD(T)": 1.05}, {"member": "TiCl3(NMe2) (X = Cl)", "note": "ωB97M-V is 0.37 eV from CCSD(T) for this value, so the main value is unsure.", "ωB97M-V": 2.34, "PBE0-D3(BJ)": 2.11, "r²SCAN-D4": 1.77, "B2GP-PLYP-D3(BJ)": 1.87, "CCSD(T)": 1.96}, {"member": "Ti(NH2)3(NMe2) (X = NH2, amido)", "ωB97M-V": 0.36, "PBE0-D3(BJ)": 0.18, "r²SCAN-D4": -0.08, "B2GP-PLYP-D3(BJ)": 0.07, "CCSD(T)": 0.13}, {"member": "Ti(NMe2)(OH)3 (X = OH, hydroxo)", "ωB97M-V": 0.52, "PBE0-D3(BJ)": 0.34, "r²SCAN-D4": 0.07, "B2GP-PLYP-D3(BJ)": 0.27, "CCSD(T)": 0.32}], "agreement": {"margin": 0.05, "all methods": {"on_each_member's_sign": {"agree": 3, "disagree": 1}, "on_each_pair's_order": {"agree": 6, "disagree": 0}}, "PBE0-D3(BJ) against ωB97M-V": {"on_each_member's_sign": {"agree": 4, "disagree": 0}, "on_each_pair's_order": {"agree": 6, "disagree": 0}, "mean_difference": -0.195, "mean_absolute_difference_as_percent_of_the_mean_size": 17.5, "mean_absolute_difference_in_changes_between_members_as_percent_of_their_mean_size": 2.4}, "r²SCAN-D4 against ωB97M-V": {"on_each_member's_sign": {"agree": 3, "disagree": 1}, "on_each_pair's_order": {"agree": 6, "disagree": 0}, "mean_difference": -0.507, "mean_absolute_difference_as_percent_of_the_mean_size": 45.5, "mean_absolute_difference_in_changes_between_members_as_percent_of_their_mean_size": 7.7}, "B2GP-PLYP-D3(BJ) against ωB97M-V": {"on_each_member's_sign": {"agree": 4, "disagree": 0}, "on_each_pair's_order": {"agree": 6, "disagree": 0}, "mean_difference": -0.31, "mean_absolute_difference_as_percent_of_the_mean_size": 27.8, "mean_absolute_difference_in_changes_between_members_as_percent_of_their_mean_size": 11.4}, "CCSD(T) against ωB97M-V": {"on_each_member's_sign": {"agree": 4, "disagree": 0}, "on_each_pair's_order": {"agree": 6, "disagree": 0}, "mean_difference": -0.25, "mean_absolute_difference_as_percent_of_the_mean_size": 22.4, "mean_absolute_difference_in_changes_between_members_as_percent_of_their_mean_size": 9.0}}}, {"quantity": "the peak of the total cross section for ionisation by electrons, in Å²", "methods_and_checks": ["The binary-encounter-Bethe (BEB) model, on PySCF's Hartree–Fock orbitals with its threshold moved to DFT's ionisation energy, or on G₀W₀'s levels from ωB97X-D3(BJ). Both have core potentials beyond Ne. On 1 measured peak cross section of a transition metal's compound, BEB on Hartree–Fock's levels is off by 0.30 Å² (2.0%), but that is too few to judge."], "members": [{"member": "TiF3(NMe2) (X = F)", "BEB on Hartree–Fock's levels": 12.4, "BEB on G₀W₀'s levels": 14.6}, {"member": "TiCl3(NMe2) (X = Cl)", "BEB on Hartree–Fock's levels": 19.1, "BEB on G₀W₀'s levels": 21.9}, {"member": "Ti(NH2)3(NMe2) (X = NH2, amido)", "BEB on Hartree–Fock's levels": 19.2, "BEB on G₀W₀'s levels": 22.2}, {"member": "Ti(NMe2)(OH)3 (X = OH, hydroxo)", "BEB on Hartree–Fock's levels": 16.0, "BEB on G₀W₀'s levels": 18.7}], "agreement": {"BEB on G₀W₀'s levels against BEB on Hartree–Fock's levels": {"on_each_member's_sign": {"agree": 4, "disagree": 0}, "on_each_pair's_order": {"agree": 6, "disagree": 0}, "mean_difference": 2.67, "mean_absolute_difference_as_percent_of_the_mean_size": 16.0, "mean_absolute_difference_in_changes_between_members_as_percent_of_their_mean_size": 10.6}}}, {"quantity": "the mean static electronic polarisability, in Å³", "methods_and_checks": ["ωB97M-V without its VV10 term, in PySCF, with all electrons in x2c-TZVPPall and diffuse functions. The polarisability is the electronic part alone, from the dipole in small static fields. The check that follows covers only the members that are marked as within it. On 16 measured polarisabilities (of hydrides, halides, three metallocenes and OsO4), ωB97M-V is off by a mean of 0.31 Å³ (3.6%), which passes the limit of 6% that was set beforehand, as do its trends."], "members": [{"member": "TiF3(NMe2) (X = F)", "ωB97M-V": 10.3}, {"member": "TiCl3(NMe2) (X = Cl)", "ωB97M-V": 17.2}, {"member": "Ti(NH2)3(NMe2) (X = NH2, amido)", "ωB97M-V": 15.7}, {"member": "Ti(NMe2)(OH)3 (X = OH, hydroxo)", "ωB97M-V": 12.9}]}]}